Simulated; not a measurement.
{"material": "amorphous SiO₂/largely crystalline HfO₂ with an oxide layer of 75% Sr and 25% Zr", "family": "dipole layers between amorphous silica and largely crystalline hafnia", "design": {"dopant": "Sr", "codopant": "Zr", "share": 25}, "added_cations_1e14_per_cm2": {"Sr": 5.44, "Zr": 1.81}, "method": "Learned potentials made this structure. NEP89 quenched the two films, and PET-MAD relaxed them, and then, with every mass set to 25 u, melted the middle of the stack at 5000 K, held it at 3200 K for 4.5 ps, cooled it to 1400 K in 9 ps and then to 100 K, and relaxed it. r²SCAN at 500 eV (PAW, Γ point, dipole correction) then relaxed it for up to 12 steps, towards 0.12 eV/Å. Atoms tagged 0 stayed where the potentials put them, and those tagged 2 moved as one body. The undoped stacks' and crystalline oxides' values were calculated beforehand in the DFT code, with the same PAW files. A threshold shift is the vacuum step of a blank, which is the same stack with a layer of HfO₂, less this stack's.", "check_against_measurements": "This method missed its check: for six elements, differences between mean shifts were 0.32 V off, where 0.25 was allowed and predicting no change gives 0.44. That supports a large change's direction, and not its size. The other quantities are unchecked. Measured with Sr alone, in other stacks: the most negative of five caps of unknown dose (Kirsch et al., Applied Physics Letters, 2008), whose shifts were 0.25 to 0.6 V in size (Sivasubramani et al., VLSI Symposium 2007). No measured shift was compared for Zr.", "limits": "There is no silicon channel, gate metal or fixed charge, and the layer was put at the interface by hand. The potentials have no explicit long-range electrostatics. PET-MAD's energies favour large dipoles more than r²SCAN's do, so it probably exaggerates differences between layers. The slab's free faces can set its gap. The melt's height is fixed by an assumed volume for each oxide, which the added thickness mostly repeats.", "note": "This is one small glass. Its step scatters from glass to glass by 0.6 to 1.2 V, depending on the layer, so only the mean of many is a prediction. A state's shares are as the DFT code divides it among the atoms, and another division would give other shares.", "zero_of_the_shifts": "The blank only adds HfO₂ to HfO₂, which should shift nothing, yet its vacuum step lies 0.26 ± 0.05 V from that of the stack with no layer, for an unknown cause. So the zero of these shifts is unsure by about that much, and those from the blank were mostly more negative than the measured ones.", "threshold_shift_of_all_cells_V": {"mean": -1.057, "standard_error": 0.075, "cells": 128, "mean_from_the_stack_with_no_layer": -0.793}, "r2SCAN": {"vacuum_step_hafnia_less_silica_eV": 0.135, "slab_gap_eV": 2.875, "highest_filled_state_shares": {"O": 0.95, "Si": 0.02, "Hf": 0.01, "Sr": 0.03, "Zr": 0.0}, "lowest_empty_state_shares": {"O": 0.53, "Si": 0.46, "Hf": 0.0, "Sr": 0.01, "Zr": 0.0}, "threshold_shift_V": -1.111, "largest_force_left_eV_per_angstrom": 0.097, "dopants": {"Sr": {"effective_coordination_number": 5.35, "oxygen_bond_angstrom": 2.522, "share_of_its_oxygens_on_Si": 0.62, "share_of_its_oxygens_on_Hf": 0.33}, "Zr": {"effective_coordination_number": 4.88, "oxygen_bond_angstrom": 2.058, "share_of_its_oxygens_on_Si": 0.5, "share_of_its_oxygens_on_Hf": 0.4}}, "Si_O_Si_bridges": 41, "oxygens_on_one_Si": 13, "O_O_bonds": 0}, "structure_from_the_learned_potentials": {"cell_angstrom": [10.5, 10.5, 29.0], "elements": "O O O O O O Si O Si Si Si O O O O O Si Si Si O O O O O O Si Si Si O O O Si O O O O Si O O O O Si O O O O Si Si O O Si Si O O Si O O O O O Si Si Si Si O O O Si O O O Si O O Hf O O Hf O Hf O O O Hf O Hf O O O O Hf O Hf Hf Hf Hf O O O O O O Hf O O O Hf O Hf O O O O Hf O O Hf Hf O O O Hf O O Hf O Hf O O O Hf Hf O O O Hf Hf O O O O Hf O O O Sr O Zr O O O O Sr O Sr Sr Sr O Sr O Zr O", "tags": "101110011011010001010010011000100001011110010000100011110011111001010101211122122221221112212111211211222111121122221212211221122111221221112221111111111111111111", "positions_angstrom": [[7.869, 2.596, 9.78], [5.072, 6.774, 6.399], [5.504, 6.333, 10.011], [10.072, 1.75, 16.25], [10.366, 2.407, 13.746], [7.881, 7.636, 6.062], [1.552, 8.604, 6.404], [3.267, 7.626, 10.061], [3.905, 6.101, 9.714], [4.148, 9.952, 6.237], [7.881, 9.56, 11.124], [1.672, 3.437, 12.04], [2.979, 3.093, 6.306], [9.566, 5.69, 14.141], [3.766, 5.393, 8.129], [9.77, 1.144, 8.494], [4.413, 2.364, 6.538], [3.909, 9.08, 10.712], [8.202, 1.289, 8.898], [7.51, 0.555, 14.699], [1.189, 4.68, 7.888], [5.832, 3.13, 6.23], [1.313, 9.527, 12.509], [2.469, 7.542, 7.269], [9.342, 5.638, 5.341], [0.219, 2.736, 12.217], [6.973, 0.913, 13.216], [9.357, 4.074, 5.788], [6.7, 7.83, 8.254], [0.802, 9.751, 7.268], [3.327, 4.95, 10.668], [0.252, 5.694, 8.749], [4.373, 0.968, 5.69], [9.897, 6.681, 7.749], [2.63, 5.498, 5.806], [7.572, 7.984, 10.759], [3.447, 0.871, 8.691], [0.421, 1.313, 11.453], [0.648, 9.838, 9.848], [8.033, 1.709, 12.265], [9.575, 3.606, 11.482], [7.42, 2.819, 6.51], [1.883, 1.278, 8.508], [3.713, 3.031, 18.337], [0.444, 3.66, 5.7], [4.423, 2.023, 8.126], [1.805, 4.212, 6.431], [0.62, 0.262, 8.507], [5.394, 9.02, 10.065], [3.784, 10.035, 7.83], [9.432, 7.019, 6.208], [6.34, 7.835, 6.676], [5.579, 1.704, 13.277], [0.294, 5.94, 10.246], [6.295, 7.724, 9.785], [2.335, 5.945, 12.946], [8.34, 2.939, 5.102], [7.462, 1.465, 7.443], [5.975, 9.957, 18.189], [3.492, 0.182, 10.215], [0.106, 5.413, 15.33], [0.696, 2.374, 15.174], [2.798, 4.639, 12.197], [3.541, 6.37, 6.854], [8.438, 3.956, 7.186], [7.779, 10.483, 9.78], [2.795, 9.296, 5.532], [8.053, 3.049, 11.336], [5.598, 9.187, 6.112], [9.379, 9.54, 11.713], [0.24, 7.899, 5.665], [0.369, 10.183, 11.437], [7.763, 3.084, 21.88], [3.432, 10.208, 18.064], [2.264, 6.606, 19.785], [4.323, 8.31, 16.151], [7.762, 10.085, 21.881], [3.924, 1.33, 22.378], [0.746, 6.692, 18.351], [1.259, 6.579, 23.473], [7.806, 1.332, 23.838], [10.291, 6.581, 22.079], [10.29, 3.081, 22.081], [7.586, 2.984, 19.809], [2.553, 4.83, 23.849], [1.259, 3.079, 23.473], [3.631, 8.347, 20.033], [3.657, 1.248, 20.243], [8.965, 1.366, 20.217], [7.806, 4.831, 23.836], [6.513, 3.078, 23.467], [0.694, 3.154, 18.351], [9.176, 4.83, 22.365], [2.255, 3.11, 19.774], [4.75, 4.894, 18.269], [7.388, 10.01, 19.73], [0.113, 1.329, 23.893], [1.172, 4.877, 20.051], [8.796, 10.075, 18.272], [5.366, 1.328, 23.898], [6.937, 4.073, 11.83], [1.071, 6.715, 15.487], [1.259, 10.078, 23.473], [0.112, 4.831, 23.895], [2.512, 6.583, 21.891], [7.34, 3.5, 14.941], [10.193, 4.961, 18.576], [8.722, 6.764, 18.301], [4.834, 1.203, 18.444], [10.289, 10.079, 22.082], [3.44, 6.469, 18.119], [1.146, 1.291, 19.893], [5.037, 10.079, 22.086], [6.513, 6.578, 23.466], [2.554, 1.333, 23.85], [5.366, 8.328, 23.898], [4.786, 8.294, 18.151], [9.176, 1.33, 22.366], [0.794, 9.978, 18.069], [2.511, 3.084, 21.89], [7.764, 6.583, 21.88], [7.35, 6.574, 19.716], [8.529, 2.735, 18.064], [2.554, 8.332, 23.847], [3.925, 8.329, 22.376], [6.04, 6.667, 18.066], [10.091, 8.369, 18.732], [5.366, 4.829, 23.898], [7.805, 8.331, 23.835], [6.342, 8.279, 19.984], [2.256, 10.083, 19.749], [10.168, 1.321, 18.444], [0.112, 8.328, 23.895], [5.037, 3.079, 22.086], [6.404, 4.606, 19.483], [6.513, 10.078, 23.468], [9.177, 8.329, 22.365], [1.079, 8.408, 20.121], [6.345, 1.384, 19.848], [1.112, 4.0, 15.3], [5.038, 6.578, 22.084], [3.924, 4.829, 22.377], [2.511, 10.085, 21.891], [3.658, 4.879, 20.236], [8.853, 8.381, 20.292], [3.278, 5.77, 15.285], [1.952, 1.363, 15.043], [5.924, 4.071, 13.551], [8.874, 4.769, 20.158], [9.696, 4.985, 16.633], [5.874, 5.973, 14.011], [3.944, 3.872, 13.07], [3.173, 1.158, 12.798], [6.892, 9.958, 12.378], [2.096, 9.53, 16.003], [5.491, 8.364, 13.933], [7.427, 5.753, 16.035], [3.987, 9.167, 12.296], [0.288, 7.084, 12.568], [6.083, 1.962, 17.083], [7.776, 2.02, 16.113], [5.105, 4.669, 16.402]]}, "structure_after_r2SCAN": {"cell_angstrom": [10.5, 10.5, 29.0], "elements": "O O O O O O Si O Si Si Si O O O O O Si Si Si O O O O O O Si Si Si O O O Si O O O O Si O O O O Si O O O O Si Si O O Si Si O O Si O O O O O Si Si Si Si O O O Si O O O Si O O Hf O O Hf O Hf O O O Hf O Hf O O O O Hf O Hf Hf Hf Hf O O O O O O Hf O O O Hf O Hf O O O O Hf O O Hf Hf O O O Hf O O Hf O Hf O O O Hf Hf O O O Hf Hf O O O O Hf O O O Sr O Zr O O O O Sr O Sr Sr Sr O Sr O Zr O", "tags": "101110011011010001010010011000100001011110010000100011110011111001010101211122122221221112212111211211222111121122221212211221122111221221112221111111111111111111", "positions_angstrom": [[7.799, 2.583, 9.754], [5.072, 6.774, 6.399], [5.534, 6.312, 9.998], [10.232, 1.571, 15.89], [10.452, 2.363, 13.54], [7.881, 7.636, 6.062], [1.552, 8.604, 6.404], [3.296, 7.616, 9.998], [3.94, 6.091, 9.688], [4.148, 9.952, 6.237], [7.911, 9.546, 11.077], [1.616, 3.455, 11.769], [2.979, 3.093, 6.306], [9.658, 5.615, 13.821], [3.766, 5.393, 8.129], [9.77, 1.144, 8.494], [4.413, 2.364, 6.538], [3.916, 9.057, 10.677], [8.202, 1.289, 8.898], [7.594, 0.519, 14.614], [1.189, 4.68, 7.888], [5.832, 3.13, 6.23], [1.308, 9.702, 12.518], [2.469, 7.542, 7.269], [9.342, 5.638, 5.341], [0.174, 2.768, 12.011], [6.989, 0.88, 13.159], [9.357, 4.074, 5.788], [6.7, 7.83, 8.254], [0.802, 9.751, 7.268], [3.362, 4.912, 10.578], [0.252, 5.694, 8.749], [4.373, 0.968, 5.69], [9.897, 6.681, 7.749], [2.63, 5.498, 5.806], [7.62, 7.961, 10.725], [3.447, 0.871, 8.691], [0.303, 1.356, 11.209], [0.678, 9.802, 9.825], [8.028, 1.659, 12.183], [9.47, 3.641, 11.4], [7.42, 2.819, 6.51], [1.883, 1.278, 8.508], [3.935, 2.655, 17.814], [0.444, 3.66, 5.7], [4.423, 2.023, 8.126], [1.805, 4.212, 6.431], [0.62, 0.262, 8.507], [5.424, 8.994, 10.095], [3.784, 10.035, 7.83], [9.432, 7.019, 6.208], [6.34, 7.835, 6.676], [5.576, 1.614, 13.275], [0.331, 5.965, 10.235], [6.323, 7.701, 9.788], [2.319, 5.938, 12.771], [8.34, 2.939, 5.102], [7.462, 1.465, 7.443], [6.161, 9.698, 17.634], [3.526, 0.169, 10.192], [0.194, 5.309, 15.012], [0.859, 2.329, 14.912], [2.758, 4.601, 12.066], [3.541, 6.37, 6.854], [8.438, 3.956, 7.186], [7.796, 10.446, 9.725], [2.795, 9.296, 5.532], [7.948, 3.051, 11.326], [5.598, 9.187, 6.112], [9.404, 9.531, 11.676], [0.24, 7.899, 5.665], [0.36, 10.246, 11.389], [7.871, 2.727, 21.352], [3.62, 9.912, 17.616], [2.353, 6.201, 19.268], [4.357, 8.075, 15.747], [7.871, 9.728, 21.353], [4.032, 0.973, 21.849], [0.793, 6.224, 17.933], [1.367, 6.222, 22.944], [7.915, 0.975, 23.31], [10.399, 6.224, 21.551], [10.398, 2.724, 21.553], [7.609, 2.63, 19.251], [2.662, 4.473, 23.321], [1.368, 2.722, 22.945], [3.753, 7.983, 19.511], [3.785, 0.923, 19.73], [9.043, 0.991, 19.678], [7.914, 4.474, 23.308], [6.622, 2.721, 22.939], [1.034, 2.76, 17.797], [9.285, 4.473, 21.837], [2.47, 2.743, 19.262], [4.908, 4.531, 17.725], [7.571, 9.681, 19.217], [0.221, 0.972, 23.365], [1.298, 4.444, 19.608], [8.983, 9.774, 17.751], [5.475, 0.972, 23.37], [6.785, 3.962, 11.867], [1.025, 6.7, 15.228], [1.368, 9.721, 22.945], [0.22, 4.474, 23.367], [2.621, 6.226, 21.363], [7.513, 3.448, 14.734], [10.332, 4.408, 18.15], [8.754, 6.587, 17.692], [5.035, 0.899, 18.081], [10.397, 9.722, 21.554], [3.548, 6.07, 17.601], [1.279, 0.928, 19.461], [5.146, 9.722, 21.558], [6.621, 6.221, 22.938], [2.662, 0.976, 23.322], [5.474, 7.971, 23.37], [4.929, 8.018, 17.729], [9.285, 0.973, 21.837], [0.971, 9.65, 17.566], [2.62, 2.727, 21.362], [7.872, 6.226, 21.352], [7.493, 6.258, 19.178], [8.979, 2.668, 17.771], [2.662, 7.975, 23.319], [4.034, 7.972, 21.848], [6.119, 6.32, 17.512], [10.233, 7.991, 18.18], [5.474, 4.472, 23.37], [7.914, 7.974, 23.307], [6.452, 7.967, 19.402], [2.383, 9.708, 19.241], [10.361, 0.955, 18.04], [0.22, 7.971, 23.367], [5.146, 2.722, 21.558], [6.511, 4.331, 19.01], [6.622, 9.721, 22.939], [9.285, 7.972, 21.837], [1.216, 8.035, 19.569], [6.446, 0.949, 19.562], [1.271, 3.966, 14.978], [5.146, 6.221, 21.556], [4.032, 4.472, 21.849], [2.62, 9.728, 21.363], [3.796, 4.5, 19.666], [8.989, 8.028, 19.75], [3.298, 5.836, 15.069], [2.133, 1.365, 14.793], [5.761, 3.985, 13.686], [8.962, 4.495, 19.662], [9.765, 4.692, 16.215], [5.887, 5.931, 13.782], [3.838, 3.78, 12.954], [3.253, 1.226, 12.635], [6.906, 9.928, 12.312], [2.217, 9.449, 15.478], [5.579, 8.26, 13.696], [7.706, 5.802, 15.561], [3.918, 9.126, 12.256], [0.335, 7.154, 12.433], [6.588, 2.063, 17.255], [8.092, 2.041, 15.871], [5.093, 4.259, 15.76]]}, "run_times": ["melt and quench of 2 cells with the learned potential PET-MAD, 64 runs (162 atoms): 3,407 to 6,170 s each on 4 vCPUs (AMD EPYC).", "r²SCAN relaxation, 128 runs (162 atoms): 111 to 1,262 s each on 16 vCPUs (AMD EPYC, Intel Xeon).", "HSE06 single point, 4 runs (162 atoms): 439 to 702 s each on 16 vCPUs (AMD EPYC)."]}